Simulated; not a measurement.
{"molecule": "InMe(tBu)", "what": "The cross section and rate for the ionisation of (tert-butyl)(methyl)indium by electrons, with its polarisability, in the gas", "formula": "C5H12In", "ligands": {"Me": "methyl", "tBu": "tert-butyl"}, "about": "Each species is calculated as one molecule in vacuum, in its lowest form found. Molecules are chosen to fill series, and some have never been made.", "series": ["The ions of MMe(tBu), in the gas", "The ions of InMeX, in the gas", "The ions of InMe₂₋ₙ(tBu)ₙ, in the gas"], "method": {"structure": "The lowest form found of the neutral, a doublet, from starts that the learned potential OrbMol-v2 proposed. It was relaxed in ωB97X-D3(BJ), in PySCF.", "cross_section": "The binary-encounter-Bethe (BEB) model of Kim and Rudd (Phys. Rev. A 50, 3954), a formula with no fitted constant, on the binding and kinetic energies of Hartree–Fock orbitals from PySCF 2.15.1. Those are in def2-TZVP. The level with the largest share (99%) of the orbital that ωB97X-D3(BJ)'s ion lacks is moved to ωB97M-V's vertical ionisation energy, as is any that lies above that, and the others keep Hartree–Fock's energies, which are often too deep. The rates depend strongly on those levels, so they're rougher than the peak. It's the total over all the ions that a collision gives, but leaves out excitation followed by autoionisation. Orbitals of like energies are listed together. Atoms beyond Ne have that basis uncontracted, and SBKJC core potentials, after Huo and Kim (Chem. Phys. Lett. 319, 576). Ionisation from those cores is left out.", "on_G₀W₀'s_levels": "The same sum, on ωB97X-D3(BJ)'s orbitals in that basis, with their binding energies from PySCF's G₀W₀ (density-fitted, by analytic continuation), and with no level moved. Each estimates a band of the photoelectron spectrum, without spin–orbit coupling, though beyond about 20 eV a real band often breaks up into satellites. Levels that DFT puts deeper than 40 eV only keep DFT's energies, and are marked so. A level's make-up is Löwdin's, in the free atoms' orbitals. Each spin has levels of its own, which only roughly stand for the ion's multiplets.", "dipole_and_polarisability": "ωB97M-V without its VV10 term, in PySCF, with all electrons in x2c-TZVPPall and diffuse functions. The polarisability is the electronic part alone, from the dipole in small static fields."}, "checks_against_measurements": ["On 13 measured peak cross sections of main-group molecules (etchants, CO2 and halides of Si, Ga, Ge and Sn), BEB on Hartree–Fock's levels is off by a mean of 1.54 Å² (20.6%), and it misses the limits that were set beforehand (20% in values, 50% in their differences, and 85% of those with the right sign). Its mean signed error is -9.8%, and its largest is 3.71 Å². Its differences between related molecules are 38% off, and 10 of the 11 that are clearly not zero have the right sign. On those 13, BEB on G₀W₀'s levels is off by 22.7%, and misses the limits too. On 7 more (alcohols, oxides of nitrogen and C2H2), which are too few to judge, the two are off by 12.5% and 20.6%, or 16.1% and 19.5% with a rough value for SiMe4.", "The rates, and the cross sections away from the peak, aren't checked.", "On 240 measured photoelectron bands up to 20 eV, of 50 small closed-shell molecules with no metal (matched in order), G₀W₀ is off by a mean of 0.24 eV (1.6%) and at most 1.0 eV, which passes the limit of 3% that was set beforehand. On 58 measured first bands of closed shells, many with heavy atoms, G₀W₀ is off by a mean of 0.15 eV (1.3%) and at most 0.5 eV, which passes the limit of 3% that was set beforehand. Radicals' aren't checked.", "On 16 measured polarisabilities (of hydrides, halides, three metallocenes and OsO4), ωB97M-V is off by a mean of 0.31 Å³ (3.6%), which passes the limit of 6% that was set beforehand, as do its trends. It had no case like this one, so this counts as unchecked."], "vertical_ionisation_energy_eV": {"ωB97M-V": 6.58, "PBE0-D3(BJ)": 6.52, "r²SCAN-D4": 6.54, "B2GP-PLYP-D3(BJ)": 6.49, "CCSD(T)": 6.51}, "Hartree–Fock_orbitals_[binding_eV,kinetic_eV,electrons]": [[7.1, 22.2, 1, "moved to the ionisation energy"], [8.2, 30.7, 1], [9.4, 32.5, 1], [11.7, 25.0, 1], [12.6, 33.6, 4], [12.7, 26.8, 1], [13.9, 28.2, 2], [14.4, 26.2, 7], [14.6, 25.7, 1], [16.1, 25.8, 4], [16.7, 22.7, 2], [19.8, 35.8, 2], [24.3, 40.1, 2], [25.2, 35.4, 4], [27.3, 119.6, 9], [27.6, 115.9, 1], [29.2, 38.5, 2], [96.7, 89.6, 6], [144.0, 59.7, 2], [305.1, 436.0, 10]], "BEB_cross_section_Å²": {"8 eV": 0.325, "10 eV": 1.0, "12 eV": 1.72, "15 eV": 3.36, "20 eV": 7.32, "30 eV": 12.9, "50 eV": 17.5, "70 eV": 18.4, "100 eV": 17.8, "200 eV": 14.1, "500 eV": 8.37, "1000 eV": 5.11}, "its_peak": {"eV": 72, "Å²": 18.4}, "BEB_rate_coefficient_for_Maxwellian_electrons_m³_per_s": {"kT = 2 eV": {"value": 1.2e-15, "with_the_methods'_highest_and_lowest_ionisation_energies": [1.2e-15, 1.2e-15]}, "kT = 3 eV": {"value": 6.1e-15, "with_the_methods'_highest_and_lowest_ionisation_energies": [6.1e-15, 6.2e-15]}, "kT = 5 eV": {"value": 3e-14, "with_the_methods'_highest_and_lowest_ionisation_energies": [3e-14, 3e-14]}, "kT = 10 eV": {"value": 1.4e-13, "with_the_methods'_highest_and_lowest_ionisation_energies": [1.4e-13, 1.4e-13]}}, "on_G₀W₀'s_levels": {"G₀W₀_levels_[binding_eV,kinetic_eV,electrons,make-up]": [[6.7, 24.8, 1, "39% In 5p, 26% C 2p"], [8.0, 32.1, 1, "63% C 2p"], [8.7, 33.4, 1, "66% C 2p"], [11.4, 27.7, 1, "53% C 2p, 33% In 5s"], [11.7, 34.5, 4, "73% C 2p, 22% H 1s"], [12.0, 24.9, 1, "44% C 2p, 42% In 5s"], [13.1, 29.0, 2, "56% C 2p, 42% H 1s"], [13.5, 26.8, 7, "59% C 2p, 38% H 1s"], [13.7, 26.2, 1, "59% C 2p, 37% H 1s"], [14.9, 26.4, 4, "68% C 2p, 28% H 1s"], [15.4, 23.0, 2, "67% C 2p, 23% H 1s"], [17.7, 37.0, 2, "40% C 2p, 29% C 2s"], [21.3, 45.4, 2, "44% C 2s, 36% H 1s"], [22.1, 37.7, 4, "47% C 2s, 33% H 1s"], [23.6, 116.9, 8, "95% In 4d"], [23.9, 115.0, 2, "94% In 4d"], [25.0, 37.5, 2, "63% C 2s"], [84.5, 89.9, 6, "100% In 4p", "DFT's"], [127.6, 60.5, 2, "99% In 4s", "DFT's"], [279.2, 435.5, 10, "99% C 1s", "DFT's"]], "BEB_cross_section_Å²": {"8 eV": 0.257, "10 eV": 0.986, "12 eV": 1.77, "15 eV": 3.98, "20 eV": 8.54, "30 eV": 14.8, "50 eV": 19.7, "70 eV": 20.6, "100 eV": 19.8, "200 eV": 15.6, "500 eV": 9.21, "1000 eV": 5.61}, "its_peak": {"eV": 70, "Å²": 20.6}, "BEB_rate_coefficient_for_Maxwellian_electrons_m³_per_s": {"kT = 2 eV": 1.2e-15, "kT = 3 eV": 6.6e-15, "kT = 5 eV": 3.4e-14, "kT = 10 eV": 1.6e-13}, "agreement": "Its first level, at 6.73 eV, is 2% above ωB97M-V's vertical ionisation energy. Its peak is 12% above that on Hartree–Fock's levels, and its rate at kT = 3 eV is 9% above theirs."}, "in_ωB97M-V": {"dipole_moment_D": 0.26, "mean_polarisability_Å³": 17.8}, "atoms_in_ωB97X-D3(BJ)_Å": "In 0.000 0.000 0.000; C -1.951 0.464 0.884; H -2.752 0.019 0.270; H -2.094 1.558 0.887; H -2.047 0.097 1.916; C -0.435 1.714 -2.472; C 0.078 0.293 -2.220; C 1.477 0.113 -2.803; C -0.892 -0.731 -2.817; H 0.237 2.479 -2.045; H -1.441 1.874 -2.048; H -0.504 1.917 -3.560; H 2.196 0.832 -2.376; H 1.467 0.269 -3.901; H 1.871 -0.900 -2.617; H -0.555 -1.768 -2.646; H -1.909 -0.632 -2.402; H -0.975 -0.595 -3.914", "run_times": ["ωB97X-D3(BJ) relaxations of a neutral species, with its vibrations, and its single points in four functionals and with spin–orbit coupling, and its ions at that structure, its Hartree–Fock orbitals and its dipole in small fields, in PySCF (18 atoms): 735 s on 8 vCPUs (AMD EPYC).", "ωB97X-D3(BJ) single points of a neutral and its cation, with the neutral's Hartree–Fock orbitals and G0W0 levels, in PySCF (18 atoms): 168 s on 8 vCPUs (AMD EPYC)."]}